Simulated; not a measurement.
{"formula": "Ni3CoF8", "space_group": "C222", "property": "relaxed structure and formation energy", "method": {"name": "r²SCAN+U (U = 2.4 eV on Ni and 2.3 eV on Co)", "program": "dft", "known_error": "On oxides and halides with a U in our tests, it missed measured formation enthalpies by 0.03 eV per atom and volumes by 1% on average. Its competing phases and elements may have used any of our builds. Put on one zero, their energies agreed within 0.13 meV per atom in nine of ten, but about one magnetic run in fifty ended in another state."}, "notes": ["A learned potential took the relaxation's first steps, and DFT finished it. No distortion of lower symmetry was looked for, except any that an order of spins or orbitals brings, so the crystal may be unstable against one.", "The hull is built from a list of measured and predicted phases of these elements, in the same method. Most of those were relaxed by a learned potential and then loosely by DFT, which in a few left the potential's cell as it was.", "The energies of the metals with a U, and of O₂, F₂ and Cl₂, each have a shift that is fitted to measured formation enthalpies.", "In our tests on fluorides of Cr and Co, the method favoured the metal's higher valence by about 0.2 eV per metal atom, which bears on the energy above the hull.", "A label such as Ni1 counts that element's sites, in the structure's order.", "The formation energy is relative to Ni's fitted energy, Co's fitted energy and F₂'s fitted energy.", "Our list of phases has no other structure of this formula, so none was compared.", "In our tests on five chlorides and bromides, the gap in r²SCAN with a U was up to 1.5 eV too narrow. We have tested no fluoride, whose gap may be several eV too narrow.", "r²SCAN+U can choose the wrong magnetic order, or give one to a crystal that really has none."], "caution": "Some of these results are doubtful; see the notes after them.", "structure": {"cell": {"a": 5.431, "b": 9.196, "c": 5.979}, "sites": [["Ni", "2a", 0, 0, 0], ["Ni", "4k", 0.25, 0.25, 0.7518], ["Co", "2d", 0, 0, 0.5], ["F", "4g", 0, 0.219, 0], ["F", "4h", 0, 0.2217, 0.5], ["F", "8l", 0.2442, 0.0311, 0.7538]], "relaxed_in": "r²SCAN+U (U = 2.4 eV on Ni and 2.3 eV on Co)", "before_relaxation": {"source": "a calculated one from the Alexandria database", "space_group": "C222", "cell": {"a": 5.476, "b": 9.348, "c": 6.04}, "sites": [["Ni", "2a", 0, 0, 0], ["Ni", "4k", 0.25, 0.25, 0.7521], ["Co", "2d", 0, 0, 0.5], ["F", "4g", 0, 0.2173, 0], ["F", "4h", 0, 0.219, 0.5], ["F", "8l", 0.2441, 0.0323, 0.7537]]}}, "values": {"formation_energy_eV_per_atom": -2.222, "energy_above_hull_meV_per_atom": 100, "band_gap_eV": 3.99, "gap_is_direct": true, "least_direct_gap_eV": 3.99, "density_g_per_cm3": 4.3, "volume_Å3_per_atom": 12.44, "magnetic_order": "ferrimagnetic", "kind_of_order_is_decided_in_this_method": false, "net_moment_μB_per_formula_unit": 5.0, "dimensions_of_bonding": 3, "is_polar": false, "nearest_neighbours_Å": {"Ni–F": 2.0, "Co–F": 2.04}, "neighbours": {"Ni1": "6 F (4 at 2.00 and 2 at 2.01 Å) [NiF₆ octahedron, angles 82 to 98°]", "Ni2": "6 F (2 at 2.01, 2 at 2.03 and 2 at 2.04 Å) [NiF₆ octahedron, angles 81 to 98°]", "Co": "6 F at 2.04 Å [CoF₆ octahedron, angles 82 to 99°]", "F1": "3 Ni (1 at 2.01 and 2 at 2.03 Å)", "F2": "1 Co at 2.04 Å and 2 Ni at 2.04 Å", "F3": "2 Ni at 2.00 and 2.01 Å and 1 Co at 2.04 Å"}, "shortest_distances_of_other_pairs_Å": {"Ni–Co": 2.99, "Ni–Ni": 3.05}, "lowest_mixture_of_other_formulas": [{"formula": "NiF2", "space_group": "P4_2/mnm", "share_of_atoms": 0.75, "formation_energy_eV_per_atom": -2.309, "structure_is_from": "the Materials Project"}, {"formula": "CoF2", "space_group": "P4_2/mnm", "share_of_atoms": 0.25, "formation_energy_eV_per_atom": -2.363, "structure_is_from": "the Materials Project"}], "energy_above_that_mixture_meV_per_atom": 100}, "notes_on_the_results": {"notes": ["Through its 6 F, Ni1 shares edges with 4 Ni and 2 Co. Through its 6 F, Ni2 shares edges with 2 Ni and 2 Co, and corners with 4 Ni (Ni–F–Ni 164 to 165°). Through its 6 F, Co shares edges with 6 Ni.", "The magnetic order is undecided, since the lowest states are too close to rank with confidence.", "Occupations of the d shells' natural orbitals, out of 1 for each spin, with U = 2.3 eV on Co and 2.4 eV on Ni: Ni1, majority 1.00 × 5 and minority 1.00 × 3, 0.11, 0.10; Ni2, majority 1.00 × 5 and minority 1.00 × 3, 0.10 × 2; Co, majority 1.00 × 5 and minority 1.00 × 2, 0.09 × 2, 0.03.", "The electrons with a U may settle in several states, and this is the lowest that a search found in this cell. The orbitals with a U have less symmetry than the starting structure, and the atoms were free to follow.", "The band gap is direct, at a point near k = (0.51, 0.03, 0.5). Both edges of the gap belong to the minority spin. The valence bands are as high at the zone-boundary point k = (0, 0, 0.5), to within 0.01 eV. Here k is in the reciprocal axes of the conventional cell."]}, "run_times": {"relaxation_and_ground_state": ["The learned potential PET-OMat, first guess at the structure, which DFT may not use (12 atoms): 8 s on 4 vCPUs (Intel Xeon).", "r²SCAN+U single point (12 atoms, 60 k-points, spin-polarised): 43 s on 4 vCPUs (AMD EPYC).", "r²SCAN+U search for the lowest filling of the orbitals, 2 runs (12 atoms, spin-polarised, light settings): 30 s (20 k-points) and 4.3 min (3×3×3 k-mesh) on 4 vCPUs (AMD EPYC).", "r²SCAN+U single point, 15 runs: from 11 s (12 atoms, 60 k-points, light settings) to 35 s (12 atoms, 60 k-points, spin-polarised) on 4 vCPUs (AMD EPYC), summing to 5.5 min.", "r²SCAN+U single point, 8 runs (spin-polarised): from 14 s (24 atoms, 36 k-points, light settings) to 35 s (12 atoms, 240 k-points) on 16 vCPUs (AMD EPYC), summing to 2.4 min.", "r²SCAN+U relaxation (12 atoms, 60 k-points, spin-polarised, 6 steps): 61 s on 4 vCPUs (AMD EPYC).", "r²SCAN+U relaxation, 4 runs (spin-polarised): from 14 s (12 atoms, 60 k-points, 2 steps) to 2.0 min (24 atoms, 120 k-points, 4 steps) on 16 vCPUs (AMD EPYC), summing to 3.3 min.", "r²SCAN+U single point with band energies, 3 runs (12 atoms, 240 k-points, spin-polarised): from 18 s (bands at 10 k-points) to 27 s (bands at 149 k-points) on 16 vCPUs (AMD EPYC), summing to 66 s.", "Together these used 2.6 vCPU-hours."]}}